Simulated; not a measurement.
{"formula": "NpI3Cl", "space_group": "Cmcm", "property": "electric field gradients and quadrupole couplings", "method": {"name": "r²SCAN+rVV10", "program": "dft", "known_error": "In our tests on 74 crystals, none a known magnet or with a U, 83 quadrupole couplings lay typically 10% from the measured ones, but small ones can be far off, and in four salts with nearly degenerate d orbitals Fe's Mössbauer splittings were mostly 1.6 to 3 times too large."}, "notes": ["The gradients are for atoms at rest. Vzz is the tensor's principal value of largest size. A coupling is the size of eQVzz/h, for the isotope's tabulated quadrupole moment Q (Stone, IAEA, INDC(NDS)-0833, 2021). A site's number counts its element's sites in the structure's order.", "Spin–orbit coupling is left out, which can move the gradients at and beside Np and I. In our tests it moved some heavy elements' by next to nothing, and Bi's in Bi₂Se₃ by over half.", "The gradients are those of the magnetic state, whose order, uneven filling of the orbitals or slight distortion can give a site a gradient or an asymmetry that the structure's symmetry forbids. Where it makes a site's atoms differ, the largest is given. An NQR line leaves out the hyperfine field of that order, which would split it.", "The remaining notes are on the crystal's structure and ground state.", "A partly filled 5f shell has several states in r²SCAN, and a calculation can end in one that is up to 0.1 eV per atom above the lowest, with another gap and another ranking of the magnetic orders.", "The ground state's moments on neptunium are the spins alone, without the orbital moments that spin–orbit coupling brings. The real moments on neptunium, and their order, may be quite different, or they may vanish.", "r²SCAN puts the filled 5f levels of neptunium too high and the empty ones too low, so the real gap may be much wider than r²SCAN's, as it was by 1.5 to 2 eV in our tests of three dioxides.", "With spin–orbit coupling a gap in r²SCAN+rVV10 is usually too narrow, so it needn't be nearer the real one than the gap without.", "r²SCAN+rVV10 can choose the wrong magnetic order, or give one to a crystal that really has none."], "caution": "The crystal's structure or ground state is in some doubt; see the notes after the results.", "structure": {"cell": {"a": 4.399, "b": 17.022, "c": 11.018}, "sites": [["Np", "4c", 0, 0.1238, 0.25], ["I", "4c", 0, 0.9535, 0.25], ["I", "8f", 0, 0.3759, 0.5555], ["Cl", "4c", 0, 0.2698, 0.25]], "relaxed_in": "r²SCAN+rVV10", "starting_structure": "a calculated one from the Alexandria database"}, "values": {"sites": {"Np": {"Vzz_1e21_V_per_m2": null}, "I1": {"Vzz_1e21_V_per_m2": 16.4, "asymmetry": 0.03, "isotope": "127I", "quadrupole_coupling_size_MHz": 273, "highest_NQR_line_MHz": 82.0}, "I2": {"Vzz_1e21_V_per_m2": -22.7, "asymmetry": 0.18, "isotope": "127I", "quadrupole_coupling_size_MHz": 377, "highest_NQR_line_MHz": 113}, "Cl": {"Vzz_1e21_V_per_m2": 3.84, "asymmetry": 0.19, "Vzz_axis": "along b (towards a neighbouring Np)", "isotope": "35Cl", "quadrupole_coupling_size_MHz": 7.59, "highest_NQR_line_MHz": 3.82}}}, "ground_state": {"method": "r²SCAN+rVV10", "program": "dft", "energy_above_hull_meV_per_atom": 83, "magnetic_order": "antiferromagnetic", "kind_of_order_is_decided_in_this_method": false}, "notes_on_the_results": {"notes": ["In 10²¹ V/m², Vzz comes out as −30.3 (asymmetry 0.08) at Np. That isn't given as a value, since the f shell may be partly filled, and this calculation can't be relied on for which of its orbitals are filled.", "By Löwdin's projections, Cl's p orbital along the axis of Vzz holds 1.68 electrons, and the two across it 1.80 each on average. These counts move charge from anions to cations, so they compare only between sites with like neighbours, and to about 0.03 electron. In our tests an imbalance of under 0.2 electron followed the gradient poorly.", "The remaining notes are on the crystal's structure and ground state.", "The ground state's band edges weren't searched for again with spin–orbit coupling, so its gap with that may be too wide.", "Its orders lie further apart than couplings of spins could put them, mostly by their fillings of the 5f orbitals, so the order is in doubt."]}, "run_times": {"this_property": ["r²SCAN+rVV10 single point with electric field gradients (20 atoms, 96 k-points, spin-polarised): 6.8 min on 16 vCPUs (Intel Xeon).", "r²SCAN+rVV10 single point (20 atoms, 96 k-points, spin-polarised): 4.4 min on 16 vCPUs (Intel Xeon).", "Together these used 3.0 vCPU-hours."]}}